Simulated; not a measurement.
{"formula": "LaAgAl2Si", "space_group": "Imm2", "property": "Bader charges", "method": {"name": "r²SCAN, with Bader's analysis of the density", "program": "our DFT code", "known_error": "In our tests on over 100 crystals, our DFT code's and VASP's mean charges of an element differed by 0.01 e in the median, and by about 0.3 e at most, in perchlorates, where our DFT code's match a calculation with all the electrons."}, "notes": ["A Bader charge is not an oxidation state: in a salt it's usually smaller, and in an alloy it also counts how the atoms share the space.", "Our own script averages the atoms' charges, and gives any maximum of the density on a bond between two like atoms of a non-metal or metalloid to those atoms.", "Electrons between the atoms, as in an electride, count as an atom's unless the density has a maximum there."], "values": {"mean_charges_e": {"La": 1.4, "Ag": -1.05, "Al": 0.71, "Si": -1.78}, "mean_basin_volumes_Å3": {"La": 22.8, "Ag": 23.4, "Al": 14.0, "Si": 26.7}}, "structure": {"cell": {"a": 4.261, "b": 4.337, "c": 10.921}, "sites": [["La", "2a", 0, 0, 0], ["Ag", "2b", 0, 0.5, 0.2538], ["Al", "2a", 0, 0, 0.619], ["Al", "2b", 0, 0.5, 0.7569], ["Si", "2a", 0, 0, 0.3939]], "relaxed_in": "r²SCAN", "starting_structure": "a calculated one from the Alexandria database"}, "ground_state": {"method": "r²SCAN", "program": "our DFT code", "energy_above_hull_meV_per_atom": 29, "magnetic_order": "none"}, "notes_on_the_results": {"notes": ["The remaining notes are on the crystal's structure and ground state.", "The crystal lies 29 meV per atom above another structure of this formula, one built by analogy with a form of LaPtAl₂Si, in space group I4mm."]}, "run_times": {"this_property": ["Our DFT code, r²SCAN single point with Bader charges (5 atoms, 864 k-points): 34 s on 4 vCPUs (Intel Xeon)."]}}